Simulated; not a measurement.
{"formula": "SrMgAgSn2", "space_group": "I-4m2", "property": "electric field gradients and quadrupole couplings", "method": {"name": "r²SCAN", "program": "dft", "known_error": "In our tests on 74 crystals, 83 quadrupole couplings of various elements lay typically 10% from the measured ones, and within 25% four times in five, though small ones can be far off."}, "notes": ["The gradients are for atoms at rest. Vzz is the tensor's principal value of largest size. A coupling is the size of eQVzz/h, for the isotope's tabulated quadrupole moment Q (Stone, IAEA, INDC(NDS)-0833, 2021).", "Spin–orbit coupling is left out, which can move the gradients at and beside Sn. In our tests it moved some heavy elements' by next to nothing, and Bi's in Bi₂Se₃ by over half."], "caution": "Some of these results are doubtful; see the notes after them.", "values": {"sites": {"Sr": {"Vzz_1e21_V_per_m2": 1.65, "asymmetry": 0.0, "isotope": "87Sr", "quadrupole_coupling_size_MHz": 12.1, "highest_NQR_line_MHz": 2.02}, "Mg": {"Vzz_1e21_V_per_m2": -0.81, "asymmetry": 0.0, "Vzz_axis": "along c", "isotope": "25Mg", "quadrupole_coupling_size_MHz": 3.91, "highest_NQR_line_MHz": 1.17}, "Ag": {"Vzz_1e21_V_per_m2": -2.84, "asymmetry": 0.0}, "Sn": {"Vzz_1e21_V_per_m2": -10.7, "asymmetry": 0.8}}}, "structure": {"cell": {"a": 4.648, "c": 12.288}, "sites": [["Sr", "2a", 0, 0, 0], ["Mg", "2c", 0, 0.5, 0.25], ["Ag", "2d", 0, 0.5, 0.75], ["Sn", "4e", 0, 0, 0.3848]], "relaxed_in": "r²SCAN", "starting_structure": "a calculated one from the Open Quantum Materials Database"}, "ground_state": {"method": "r²SCAN", "program": "dft", "energy_above_hull_meV_per_atom": 0, "magnetic_order": "none"}, "notes_on_the_results": {"notes": ["At Sr, Ag and Sn, a coarser mesh of k-points may change the gradient by up to a quarter, or by 0.04 × 10²¹ V/m² where it is small."]}, "run_times": {"this_property": ["r²SCAN single point with electric field gradients, 2 runs (5 atoms): 17 s (1,600 k-points) and 30 s (3,087 k-points) on 4 vCPUs (AMD EPYC)."]}}